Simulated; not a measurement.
{"formula": "Ag2ZnSnTe4", "space_group": "I-4", "property": "second-order optical susceptibility", "method": {"name": "r²SCAN perturbation theory to third order, for the electrons at low frequency with the ions held, on the structure from r²SCAN+rVV10", "program": "The DFT code, with our own scripts for the figures over directions", "known_error": "The error of these figures isn't known, since our tests against measurement counted no such run."}, "notes": ["The response has local fields but no excitons, and keeps r²SCAN's own gap, which is about 0.5 eV on its k-mesh, though a mesh can miss the band edges.", "If spin–orbit coupling, which this response leaves out, makes the real gap narrower than r²SCAN's is without it, the electrons' response is probably larger, and if it closes or inverts the gap these values don't hold.", "The remaining notes are on the crystal's structure and ground state.", "The ground state's two gaps alone don't show whether spin–orbit coupling has inverted the bands.", "r²SCAN+rVV10 puts Cu's and Ag's filled d levels too high, so such a compound's gap is typically 0.6 to 1.1 eV too narrow, and can close.", "With spin–orbit coupling a gap in r²SCAN+rVV10 is usually too narrow, unless the bands are inverted, so it needn't be nearer the real one than the gap without."], "caution": "Some of these results are doubtful; see the notes after them.", "values": {"powder_d_pm_per_V": null, "largest_d_with_pump_and_harmonic_polarised_alike_pm_per_V": null}, "structure": {"cell": {"a": 6.388, "c": 12.38}, "sites": [["Ag", "2a", 0, 0, 0], ["Ag", "2c", 0, 0.5, 0.25], ["Zn", "2b", 0, 0, 0.5], ["Sn", "2d", 0, 0.5, 0.75], ["Te", "8g", 0.241, 0.2419, 0.3806]], "relaxed_in": "r²SCAN+rVV10", "starting_structure": "a calculated one, made by putting other elements into a structure from the Materials Project or the Crystallography Open Database and relaxing it with the learned potential PET-OMat"}, "ground_state": {"method": "r²SCAN+rVV10", "program": "dft", "energy_above_hull_meV_per_atom": 18, "magnetic_order": "none"}, "notes_on_the_results": {"notes": ["This run failed a check, so its figures are only in these notes, as calculated, and aren't given as values. In r²SCAN+rVV10 the least direct gap is only 0.43 eV, under our limit of 0.7 eV, below which a response of third order depends strongly on the gap, and may not be converged.", "d = χ⁽²⁾/2 in pm/V, with x, y and z along a, b and c: d₁₄ = −362, d₃₁ = +29.9, and symmetry gives the rest.", "Kurtz and Perry's root mean square over orientations, as for a powder, is 307 pm/V. With the pump and its harmonic polarised alike, d reaches 420 pm/V, at θ = 55° from z and φ = −43° from x.", "The electrons' refractive index at low frequency is 3.322 for light polarised across c and 3.394 along it. Miller's ratio, the powder's d over the cube of the mean susceptibility of 10.2, is 0.290 pm/V. The run bounds its own numerical error at 0.19 pm/V in an entry of d."]}, "run_times": {"this_property": ["r²SCAN DFPT Raman tensors and χ⁽²⁾ with their ground state (8 atoms, 4×4×4 k-mesh, 7×7×7 k-mesh for the density and further k-points of its own for the field's response): 54 min on 16 vCPUs (AMD EPYC)."]}}